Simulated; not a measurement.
{"formula": "KAuSn3", "space_group": "I4mm", "property": "Bader charges", "method": {"name": "r²SCAN, with Bader's analysis of the density", "program": "our DFT code", "known_error": "In our tests on over 100 crystals, our DFT code's and VASP's mean charges of an element differed by 0.01 e in the median, and by about 0.3 e at most, in perchlorates, where our DFT code's match a calculation with all the electrons."}, "notes": ["Sites are numbered by element in the order of the structure's list, and are given only where an element's atoms differ by 0.05 e or more.", "A Bader charge is not an oxidation state: in a salt it's usually smaller, and in an alloy it also counts how the atoms share the space.", "Our own script averages the atoms' charges, and gives any maximum of the density on a bond between two like atoms of a non-metal or metalloid to those atoms.", "Electrons between the atoms, as in an electride, count as an atom's unless the density has a maximum there.", "The values leave out spin–orbit coupling."], "values": {"mean_charges_e": {"K": 0.78, "Au": -0.95, "Sn": 0.06}, "charges_of_unlike_sites_e": {"Sn1": -0.13, "Sn2": 0.15}, "mean_basin_volumes_Å3": {"K": 21.2, "Au": 30.6, "Sn": 30.0}}, "structure": {"cell": {"a": 4.935, "c": 11.639}, "sites": [["K", "2a", 0, 0, 0], ["Au", "2a", 0, 0, 0.3692], ["Sn", "2a", 0, 0, 0.6027], ["Sn", "4b", 0, 0.5, 0.2561]], "relaxed_in": "r²SCAN", "starting_structure": "a calculated one from the Alexandria database"}, "ground_state": {"method": "r²SCAN", "program": "our DFT code", "energy_above_hull_meV_per_atom": 0, "magnetic_order": "none"}, "run_times": {"this_property": ["Our DFT code, r²SCAN single point with Bader charges (5 atoms, 600 k-points): 20 s on 4 vCPUs (Intel Xeon)."]}}